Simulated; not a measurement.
{"formula": "Y2Rh5Sb2", "space_group": "P4/mmm", "property": "relaxed structure and formation energy", "method": {"name": "r²SCAN", "program": "dft", "known_error": "On compounds other than oxides and halides in our tests, it missed measured formation enthalpies by 0.06 eV per atom and volumes by 1.6% on average. Its competing phases and elements may have used any of our builds. Put on one zero, their energies agreed within 0.13 meV per atom in nine of ten, but about one magnetic run in fifty ended in another state."}, "notes": ["The values with spin–orbit coupling rest on a further run, with no atom moved. All the others leave it out.", "The hull is built from a list of measured and predicted phases of these elements, in the same method. Most of those were relaxed by a learned potential and then loosely by DFT, which in a few left the potential's cell as it was.", "In our tests the cohesive energies of 22 transition metals missed by 0.4 eV per atom on average, and a compound carries its elements' errors in proportion.", "The states at the Fermi level are averaged over about 0.1 eV.", "A label such as Y1 counts that element's sites, in the structure's order.", "The formation energy is relative to hcp Y (ferromagnetic in r²SCAN, unlike the real metal; the moments lower that metal by about 40 meV per Y atom), fcc Rh and rhombohedral Sb.", "Our list of phases has no other structure of this formula, so none was compared."], "structure": {"cell": {"a": 4.337, "c": 9.104}, "sites": [["Y", "1a", 0, 0, 0], ["Y", "1b", 0, 0, 0.5], ["Rh", "1c", 0.5, 0.5, 0], ["Rh", "4i", 0, 0.5, 0.2096], ["Sb", "2h", 0.5, 0.5, 0.3457]], "relaxed_in": "r²SCAN", "before_relaxation": {"source": "a guess, made by putting other elements into a known structure and scaling its cell", "space_group": "P4/mmm", "cell": {"a": 4.325, "c": 9.14}, "sites": [["Y", "1a", 0, 0, 0], ["Y", "1b", 0, 0, 0.5], ["Rh", "1c", 0.5, 0.5, 0], ["Rh", "4i", 0, 0.5, 0.2435], ["Sb", "2h", 0.5, 0.5, 0.3603]]}}, "values": {"formation_energy_eV_per_atom": -0.61, "energy_above_hull_meV_per_atom": 173, "cohesive_energy_eV_per_atom": 5.11, "band_gap_eV": 0.0, "states_at_fermi_level_per_eV_per_atom": 0.7, "unenhanced_sommerfeld_coefficient_mJ_per_K2_per_mol_of_atoms": 1.64, "density_g_per_cm3": 9.07, "volume_Å3_per_atom": 19.03, "magnetic_order": "none", "list_of_orders": [{"order": "parallel spins", "energy_meV_per_magnetic_atom": -2.7}, {"order": "no moments", "energy_meV_per_magnetic_atom": 0}], "formation_energy_with_spin_orbit_eV_per_atom": -0.606, "band_gap_with_spin_orbit_eV": 0.0, "states_at_fermi_level_with_spin_orbit_per_eV_per_atom": 0.69, "dimensions_of_bonding": 3, "is_polar": false, "nearest_neighbours_Å": {"Rh–Sb": 2.5, "Rh–Rh": 2.89, "Y–Rh": 2.89, "Y–Sb": 3.37}, "neighbours": {"Y1": "12 Rh (8 at 2.89 and 4 at 3.07 Å) [cuboctahedron]", "Y2": "8 Sb at 3.37 Å and 8 Rh at 3.42 Å", "Rh1": "8 Rh at 2.89 Å, 4 Y at 3.07 Å and 2 Sb at 3.15 Å", "Rh2": "2 Sb at 2.50 Å (121° apart), 4 Y (2 at 2.89 and 2 at 3.42 Å) and 6 Rh (2 at 2.89 and 4 at 3.07 Å)", "Sb": "5 Rh (4 at 2.50 and 1 at 3.15 Å), 1 Sb at 2.81 Å and 4 Y at 3.37 Å"}, "lowest_mixture_of_other_formulas": [{"formula": "Y3Rh8Sb4", "space_group": "Fm-3m", "share_of_atoms": 0.476, "formation_energy_eV_per_atom": -0.783, "structure_is_from": "Alexandria"}, {"formula": "Y4Rh7Sb6", "space_group": "Im-3m", "share_of_atoms": 0.27, "formation_energy_eV_per_atom": -0.958, "structure_is_from": "OQMD"}, {"formula": "YRh3", "space_group": "P6_3/mmc", "share_of_atoms": 0.254, "formation_energy_eV_per_atom": -0.598, "structure_is_from": "the Materials Project"}], "energy_above_that_mixture_meV_per_atom": 173}, "notes_on_the_results": {"notes": ["DFT reaches this structure both by itself and after a learned potential has taken the relaxation's first steps. No distortion of lower symmetry was looked for, except any that an order of spins or orbitals brings, so the crystal may be unstable against one.", "This is the lowest state found from seven collinear starts. The list's distances and energies, per magnetic atom, are from rougher runs with fewer k-points, on the structure relaxed from parallel spins. The differences below zero are too small for those runs to tell, and the lowest had no final run. The atoms that count as magnetic here are 1/5 of the Rh."]}, "run_times": {"relaxation_and_ground_state": ["The learned potential PET-MAD, first guess at the structure, which DFT may not use (9 atoms): 13 s on 4 vCPUs (AMD EPYC).", "r²SCAN single point, 13 runs: from 8 s (9 atoms, 192 k-points, light settings) to 33 s (18 atoms, 98 k-points, spin-polarised, light settings) on 4 vCPUs (AMD EPYC), summing to 3.4 min.", "r²SCAN single point (18 atoms, 128 k-points, spin-polarised, light settings): 44 s on 16 vCPUs (AMD EPYC).", "r²SCAN relaxation, 2 runs (9 atoms): 13 s (216 k-points, 5 steps) and 15 s (100 k-points, 6 steps) on 4 vCPUs (AMD EPYC).", "r²SCAN single point with band energies (9 atoms, 294 k-points, bands at 144 k-points): 8 s on 16 vCPUs (AMD EPYC).", "r²SCAN single point with density of states (9 atoms, 128 k-points, 1,024-point k-mesh for the density of states): 17 s on 4 vCPUs (AMD EPYC).", "r²SCAN+SOC single point with density of states (9 atoms, 128 k-points, 1,024-point k-mesh for the density of states): 18 s on 16 vCPUs (AMD EPYC).", "Together these used 36 vCPU-minutes."]}}